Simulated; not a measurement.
{"formula": "WS2", "space_group": "P6_3/mmc", "property": "point defect", "of": {"defect": "Cl on S's site"}, "method": {"name": "r²SCAN+rVV10 supercell at one k-point, searched from several starting structures in PBEsol, corrected for its size, and set against HSE06's band edges, with the energies of the states that are stable or nearly so from a larger supercell of 114 atoms", "program": "VASP 6.6.1, with our DFT code for the band edges and the permittivity, and pydefect 0.10.1 for the correction", "known_error": "Twenty donors' levels were 0.15 eV from measured ones on average, but the seven deeper than 0.1 eV were 0.4 off and the worst 1.4; formation energies were 0.5 eV off for Schottky and Frenkel pairs, nearly all in halides, and a like calculation of neutral oxygen vacancies was 0.8 eV off; those tests had no larger supercell."}, "notes": ["Charges from +1 to −1 were calculated, in a supercell of 54 atoms whose images lie 9.5 Å apart. There, at one mean-value k-point, away from Γ, VASP relaxed eight defect structures with PBEsol, and then, with r²SCAN+rVV10, the best at each charge that the defect held. A relaxation stops, often at its first step in the second functional, once it is predicted to gain under 4 meV more in the first or 8 meV in the second, and that gain is counted. One that runs out of steps may have up to 50 meV left. The size correction (after Kumagai and Oba) uses a static permittivity of 5.4 to 13.3 by axis.", "Cl₂ is taken as no richer than at 1000 K and 1 bar, and all else is at 0 K.", "The remaining notes are on the crystal's structure and ground state.", "The gap in r²SCAN+rVV10 is typically 20 to 30% too narrow, by our tests."], "caution": "Some of these results are doubtful; see the notes after them.", "values": {"host_band_gap_eV": 1.58, "stable_charges": [1, 0, -1], "transition_levels": [{"charges": "+1/0", "above_valence_band_eV": 1.12, "below_conduction_band_eV": 0.46}, {"charges": "0/-1", "above_valence_band_eV": 1.52, "below_conduction_band_eV": 0.06}], "formation_energy_with_fermi_level_at_valence_band_top_eV": {"+1": 0.47, "0": 1.59, "-1": 3.11}, "formation_energy_with_fermi_level_in_mid_gap_eV": 1.26, "growth_for_these_energies": {"favours_the_defect": "most", "chemical_potentials_from_elements_at_0_K_eV": {"Cl": -1.43, "S": -1.38}, "in_equilibrium_with": ["solid WCl₂ from the Materials Project"]}, "unpaired_electrons": {"+1": 0, "0": 1, "-1": 0}, "capture_of_a_carrier": {"charge_before": 0, "captures": "hole", "zero_phonon_line_eV": 1.12, "relaxation_energy_eV": 0.33, "mean_phonon_energy_meV": 24, "huang_rhys_factor": 13.7, "classical_barrier_to_nonradiative_capture_eV": 0.48, "emission_peak_if_radiative_eV": 0.79, "emission_width_at_300_K_eV": 0.32}}, "structure": {"cell": {"a": 3.17, "c": 12.492}, "sites": [["W", "2c", "1/3", "2/3", 0.25], ["S", "4f", "1/3", "2/3", 0.6249]], "relaxed_in": "r²SCAN+rVV10", "starting_structure": "a measured one from the Crystallography Open Database"}, "ground_state": {"method": "r²SCAN+rVV10", "program": "our DFT code", "energy_above_hull_meV_per_atom": 0, "magnetic_order": "none"}, "notes_on_the_results": {"notes": ["Aligned by the mean electrostatic potential, HSE06's valence-band top lies 0.23 eV below r²SCAN+rVV10's, and its conduction-band bottom 0.20 eV above r²SCAN+rVV10's, whose gap is 1.15 eV with the supercell's settings. These values leave out spin–orbit coupling, which narrows the ground state's gap by 0.05 eV. Unless it is said below, a deep level stays put while those edges move, so its depth changes by that edge's shift.", "With r²SCAN+rVV10, VASP also relaxed the states that are stable or nearly so in a larger supercell, of 114 atoms whose images lie 13.8 Å apart, and corrected them likewise. That changed their energies by −0.06 eV at +1, −0.01 eV at 0, +0.02 eV at 0 with the electron trapped and −0.10 eV at −1. The results include those changes, while the structures, the relaxation that follows a capture and any other state's energy are the first cell's. Counting from the valence-band top, the first cell alone gave (+1/0) at 1.07 eV.", "At a charge of +1, it has 3 W at 2.45 Å, where S had 3 W at 2.41 Å. At a charge of 0, with one unpaired electron and 63% of the atoms' spin on one W, it has 3 W at 2.46 to 2.79 Å, where S had 3 W at 2.41 Å, and lies 0.3 Å off the site. At a charge of −1, it has 2 W at 2.49 Å and 2 S at 2.94 Å, where S had 3 W at 2.41 Å, and lies 0.5 Å off the site.", "At a charge of 0 the defect can capture a hole from the valence-band top, which frees 1.12 eV. The atoms then move, by 2.4 amu^½ Å in mass-weighted distance, and give 0.33 eV to phonons, so the emission peaks at 0.79 eV. By the forces that set off that motion, the phonons' mean energy is 24 meV, and so the Huang–Rhys factor is 14. That makes the band 0.21 eV wide at half its height in the cold, and 0.32 eV at 300 K. The two states' parabolas cross 0.48 eV up, which is the classical barrier to capture without light. Any error in HSE06's gap passes into these energies. Stiff modes rule the phonons' mean energy, so the Huang–Rhys factor is a lower bound. In our tests in GaN, this method's emission peaks were 0.15 to 0.9 eV too low.", "The level (0/−1) lies inside r²SCAN's own conduction band, and would leave the gap if it moved with that edge to HSE06's. The level (0/−1) lies so near the conduction-band bottom that the charge −1 may not be stable. Only the nearest neighbours are listed, so longer bonds may be left out."]}, "run_times": {"this_property": ["Our DFT code, r²SCAN single point, 2 runs (6 atoms): 5 s (98 k-points) and 5 s (432 k-points) on 4 vCPUs (AMD EPYC).", "Our DFT code, r²SCAN single point with band energies, 4 runs (6 atoms): from 4 s (98 k-points, bands at 7 k-points) to 5 s (98 k-points, bands at 21 k-points) on 4 vCPUs (AMD EPYC), summing to 18 s.", "Our DFT code, HSE06 single point with band energies (6 atoms, 243 k-points, bands at 4 k-points): 33 s on 16 vCPUs (AMD EPYC).", "Our DFT code, r²SCAN DFPT Γ-point phonons, permittivity and Born charges with their ground state (6 atoms, 243 k-points, 243-point k-mesh for the density and further k-points of its own for the field's response): 18 s on 16 vCPUs (AMD EPYC).", "pydefect, finite-size charge corrections, 16 runs: 2 to 4 s each on 4 vCPUs, summing to 42 s.", "Its runs, timed or not, include those on the perfect crystal, and any on an element, but not those behind its hull of competing phases."]}}